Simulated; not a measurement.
{"formula": "Na3(HSO4)(SO4)", "space_group": "P2_1/c", "property": "Bader charges", "method": {"name": "r²SCAN, with Bader's analysis of the density", "program": "our DFT code", "known_error": "In our tests on over 100 crystals, our DFT code's and VASP's mean charges of an element differed by 0.01 e in the median, and by about 0.3 e at most, in perchlorates, where our DFT code's match a calculation with all the electrons."}, "notes": ["Sites are numbered by element in the order of the structure's list, and are given only where an element's atoms differ by 0.05 e or more.", "A Bader charge is not an oxidation state: in a salt it's usually smaller, and in an alloy it also counts how the atoms share the space.", "Our own script averages the atoms' charges, and gives any maximum of the density on a bond between two like atoms of a non-metal or metalloid to those atoms.", "The remaining notes are on the crystal's structure and ground state.", "The gap in r²SCAN is typically 20 to 30% too narrow, by our tests."], "structure": {"cell": {"a": 8.673, "b": 9.616, "c": 9.081, "beta": 108.7}, "sites": [["Na", "2a", 0, 0, 0], ["Na", "2d", 0.5, 0, 0.5], ["Na", "4e", 0.1129, 0.1556, 0.3715], ["Na", "4e", 0.2354, 0.0029, 0.7734], ["H", "4e", 0.3993, 0.7326, 0.3817], ["S", "4e", 0.1351, 0.679, 0.9043], ["S", "4e", 0.3593, 0.1922, 0.1424], ["O", "4e", 0.0361, 0.5923, 0.7734], ["O", "4e", 0.09, 0.673, 0.3733], ["O", "4e", 0.1125, 0.6326, 0.05], ["O", "4e", 0.2441, 0.1254, 0.006], ["O", "4e", 0.3108, 0.6626, 0.9187], ["O", "4e", 0.3402, 0.1426, 0.2869], ["O", "4e", 0.3474, 0.1555, 0.6268], ["O", "4e", 0.4668, 0.6496, 0.3534]], "relaxed_in": "r²SCAN", "starting_structure": "a measured one from the Crystallography Open Database"}, "values": {"mean_charges_e": {"Na": 0.91, "H": 0.68, "S": 4.08, "O": -1.44}, "charges_of_unlike_sites_e": {"O1": -1.46, "O2": -1.47, "O3": -1.46, "O4": -1.45, "O5": -1.43, "O6": -1.45, "O7": -1.45, "O8": -1.38}, "mean_basin_volumes_Å3": {"Na": 8.6, "H": 1.1, "S": 3.6, "O": 17.3}}, "ground_state": {"method": "r²SCAN", "program": "our DFT code", "energy_above_hull_meV_per_atom": 0, "magnetic_order": "none"}, "notes_on_the_results": {"notes": ["The basins leave out 4% of the cell, where the density is under 0.001 electrons per bohr³."]}, "run_times": {"this_property": ["Our DFT code, r²SCAN single point with Bader charges (56 atoms, 60 k-points): 46 s on 16 vCPUs (AMD EPYC)."]}}